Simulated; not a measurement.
{"material": "amorphous SiO₂/largely crystalline HfO₂ with an oxide layer of 75% Ti and 25% In", "family": "dipole layers between amorphous silica and largely crystalline hafnia", "design": {"dopant": "In", "codopant": "Ti", "share": 75}, "added_cations_1e14_per_cm2": {"In": 1.81, "Ti": 5.44}, "method": "Learned potentials made this structure. NEP89 quenched the two films, and PET-MAD relaxed them, and then, with every mass set to 25 u, melted the middle of the stack at 5000 K, held it at 3200 K for 4.5 ps, cooled it to 1400 K in 9 ps and then to 100 K, and relaxed it. r²SCAN at 500 eV (PAW, Γ point, dipole correction) then relaxed it for up to 12 steps, towards 0.12 eV/Å. Atoms tagged 0 stayed where the potentials put them, and those tagged 2 moved as one body. The undoped stacks' and crystalline oxides' values were calculated beforehand in the DFT code, with the same PAW files. A threshold shift is the vacuum step of a blank, which is the same stack with a layer of HfO₂, less this stack's.", "check_against_measurements": "This method missed its check: for six elements, differences between mean shifts were 0.32 V off, where 0.25 was allowed and predicting no change gives 0.44. That supports a large change's direction, and not its size. The other quantities are unchecked. No measured shift was compared for In. Measured with Ti alone, in other stacks: about +0.25 V for 1 nm of its oxide (Maeng et al., Applied Physics Letters 96, 082905, 2010).", "limits": "There is no silicon channel, gate metal or fixed charge, and the layer was put at the interface by hand. The potentials have no explicit long-range electrostatics. PET-MAD's energies favour large dipoles more than r²SCAN's do, so it probably exaggerates differences between layers. The slab's free faces can set its gap. The melt's height is fixed by an assumed volume for each oxide, which the added thickness mostly repeats.", "note": "This is one small glass. Its step scatters from glass to glass by 0.6 to 1.2 V, depending on the layer, so only the mean of many is a prediction. A state's shares are as the DFT code divides it among the atoms, and another division would give other shares.", "zero_of_the_shifts": "The blank only adds HfO₂ to HfO₂, which should shift nothing, yet its vacuum step lies 0.26 ± 0.05 V from that of the stack with no layer, for an unknown cause. So the zero of these shifts is unsure by about that much, and those from the blank were mostly more negative than the measured ones. This layer's mean shift is negative from the blank and positive from the stack with no layer, so the calculation doesn't show which way it moves a threshold.", "threshold_shift_of_all_cells_V": {"mean": -0.133, "standard_error": 0.06, "cells": 127, "mean_from_the_stack_with_no_layer": 0.128}, "r2SCAN": {"vacuum_step_hafnia_less_silica_eV": -1.427, "slab_gap_eV": 2.891, "highest_filled_state_shares": {"O": 0.94, "Si": 0.02, "Hf": 0.0, "In": 0.03, "Ti": 0.0}, "lowest_empty_state_shares": {"O": 0.18, "Si": 0.01, "Hf": 0.01, "In": 0.0, "Ti": 0.79}, "threshold_shift_V": -0.162, "largest_force_left_eV_per_angstrom": 0.064, "dopants": {"In": {"effective_coordination_number": 4.64, "oxygen_bond_angstrom": 2.111, "share_of_its_oxygens_on_Si": 0.75, "share_of_its_oxygens_on_Hf": 0.0}, "Ti": {"effective_coordination_number": 4.29, "oxygen_bond_angstrom": 1.862, "share_of_its_oxygens_on_Si": 0.42, "share_of_its_oxygens_on_Hf": 0.54}}, "Si_O_Si_bridges": 39, "oxygens_on_one_Si": 18, "O_O_bonds": 0}, "structure_from_the_learned_potentials": {"cell_angstrom": [10.5, 10.5, 29.0], "elements": "O Si O O Si O O O O O O O Si Si O O Si Si O O Si O O O O O O Si Si O Si Si O Si Si Si O Si O O O Si Si O O O O O Si Si O O Si Si O O O O O O Si O O O O Si O O O O Si O O O O Hf O O Hf O O O O O O O Hf O O O O O O Hf O O O O Hf O O O Hf Hf O O Hf Hf O O O O O O O O Hf O Hf O Hf Hf O Hf O Hf O Hf O Hf Hf O Hf O O Hf O Hf Hf O O Hf O Hf In O O O O O Ti In O Ti O O O Ti Ti O O O O Ti Ti O O", "tags": "11101010001001110000010010011111101100010101111100010010000101001011001012222211221111222121212211221211112221111112122212222121211121212221121111111111111111111111111", "positions_angstrom": [[4.815, 4.097, 10.446], [0.464, 7.986, 10.88], [8.694, 2.885, 12.165], [10.174, 3.996, 5.38], [5.339, 10.308, 11.19], [6.128, 1.006, 5.857], [5.622, 1.14, 10.33], [4.032, 7.667, 8.481], [0.287, 7.834, 7.695], [8.171, 8.088, 8.045], [3.634, 9.686, 17.313], [9.475, 1.37, 5.771], [5.433, 10.312, 6.752], [3.373, 4.061, 9.716], [9.92, 8.839, 9.999], [7.683, 2.102, 14.547], [9.619, 8.668, 8.445], [2.504, 10.096, 7.013], [2.319, 4.42, 5.758], [2.261, 8.677, 6.211], [0.765, 8.012, 6.151], [6.998, 7.037, 10.136], [1.303, 0.606, 6.64], [10.314, 9.224, 5.54], [8.258, 7.66, 12.458], [5.412, 8.695, 6.434], [7.575, 3.194, 5.681], [2.657, 6.18, 16.782], [4.203, 10.388, 13.94], [0.057, 1.596, 10.752], [6.897, 7.752, 11.594], [8.438, 3.31, 13.739], [9.84, 3.873, 9.994], [4.936, 7.294, 7.177], [1.503, 2.168, 11.23], [9.185, 2.48, 10.646], [6.409, 2.52, 7.984], [6.594, 1.3, 9.045], [6.242, 6.45, 7.624], [2.615, 5.265, 10.537], [8.523, 5.543, 8.603], [9.598, 7.815, 13.315], [10.264, 0.127, 6.424], [8.052, 1.67, 9.782], [2.543, 6.441, 12.92], [10.427, 6.478, 10.807], [4.727, 4.968, 13.851], [6.636, 9.356, 11.39], [9.132, 2.937, 6.088], [0.816, 5.0, 6.012], [6.099, 10.469, 8.235], [2.007, 8.073, 10.389], [6.217, 2.586, 6.359], [9.75, 4.507, 8.477], [3.92, 8.809, 13.847], [9.269, 3.171, 7.692], [0.504, 5.069, 7.61], [4.152, 6.164, 6.3], [0.719, 6.55, 5.447], [4.218, 9.34, 10.557], [3.755, 4.588, 6.531], [3.225, 4.755, 17.302], [2.544, 9.824, 8.605], [3.454, 4.271, 8.094], [5.761, 6.98, 12.427], [7.463, 6.754, 8.617], [2.137, 1.166, 12.303], [7.567, 4.684, 13.852], [3.888, 0.28, 6.611], [4.923, 3.544, 6.032], [3.214, 8.672, 9.502], [9.679, 10.195, 7.887], [1.385, 8.64, 14.936], [2.798, 2.187, 21.6], [0.072, 2.179, 21.795], [4.202, 7.428, 22.09], [2.83, 0.43, 23.551], [8.082, 0.43, 23.552], [3.348, 1.063, 16.474], [10.135, 6.353, 13.816], [0.066, 5.675, 21.8], [8.076, 3.929, 23.566], [8.084, 8.064, 18.457], [1.973, 6.996, 17.992], [2.07, 2.648, 15.725], [4.984, 6.835, 17.956], [9.449, 3.926, 22.091], [2.826, 3.927, 23.561], [0.391, 0.424, 23.61], [1.558, 4.456, 19.422], [2.789, 5.673, 21.603], [8.006, 2.249, 17.452], [8.039, 5.673, 21.605], [9.138, 5.633, 18.578], [8.049, 2.189, 21.605], [0.072, 9.173, 21.792], [5.192, 1.964, 17.199], [4.041, 0.384, 20.068], [1.54, 2.178, 23.183], [8.078, 7.426, 23.556], [0.112, 1.964, 18.508], [5.637, 7.433, 23.62], [5.232, 8.446, 16.91], [8.278, 8.265, 16.426], [1.569, 5.898, 15.559], [5.995, 4.621, 16.181], [4.202, 3.93, 22.09], [6.79, 2.181, 23.188], [5.318, 9.178, 21.799], [4.794, 3.854, 19.697], [6.727, 1.054, 19.468], [7.258, 5.248, 18.612], [3.478, 7.37, 20.073], [9.268, 3.981, 19.874], [9.876, 3.738, 14.5], [0.387, 7.427, 23.615], [5.414, 4.985, 18.032], [5.642, 0.43, 23.613], [9.454, 7.424, 22.088], [5.635, 3.929, 23.619], [6.849, 1.335, 16.171], [4.208, 0.431, 22.087], [2.826, 7.426, 23.558], [6.786, 5.678, 23.191], [5.323, 2.182, 21.798], [4.875, 1.957, 19.229], [5.315, 5.681, 21.804], [7.303, 9.528, 19.549], [2.796, 9.177, 21.602], [1.546, 3.355, 17.804], [1.655, 6.297, 19.883], [2.96, 1.973, 18.272], [1.538, 9.174, 23.183], [5.502, 9.057, 18.921], [8.048, 9.177, 21.603], [8.607, 2.183, 19.302], [0.384, 3.925, 23.617], [9.459, 0.426, 22.085], [6.788, 9.178, 23.185], [1.345, 0.309, 16.74], [9.689, 9.74, 16.95], [1.534, 5.673, 23.187], [6.962, 9.872, 16.8], [3.308, 9.188, 19.344], [4.388, 5.536, 11.883], [2.844, 0.63, 14.493], [0.28, 8.512, 12.422], [4.886, 0.424, 12.617], [6.562, 7.444, 15.622], [0.127, 0.946, 14.312], [0.311, 9.978, 15.406], [1.032, 5.319, 11.97], [10.406, 4.496, 17.223], [1.519, 1.989, 13.96], [1.236, 3.342, 12.449], [9.155, 6.435, 16.496], [3.685, 7.143, 15.89], [10.275, 5.305, 15.456], [6.154, 5.549, 14.659], [5.091, 0.301, 15.256], [9.279, 8.774, 14.627], [10.2, 6.904, 19.749], [2.431, 2.719, 10.027], [2.678, 7.554, 14.31], [0.231, 0.109, 18.307], [1.381, 9.678, 19.233], [9.191, 0.213, 19.715]]}, "structure_after_r2SCAN": {"cell_angstrom": [10.5, 10.5, 29.0], "elements": "O Si O O Si O O O O O O O Si Si O O Si Si O O Si O O O O O O Si Si O Si Si O Si Si Si O Si O O O Si Si O O O O O Si Si O O Si Si O O O O O O Si O O O O Si O O O O Si O O O O Hf O O Hf O O O O O O O Hf O O O O O O Hf O O O O Hf O O O Hf Hf O O Hf Hf O O O O O O O O Hf O Hf O Hf Hf O Hf O Hf O Hf O Hf Hf O Hf O O Hf O Hf Hf O O Hf O Hf In O O O O O Ti In O Ti O O O Ti Ti O O O O Ti Ti O O", "tags": "11101010001001110000010010011111101100010101111100010010000101001011001012222211221111222121212211221211112221111112122212222121211121212221121111111111111111111111111", "positions_angstrom": [[4.858, 3.907, 10.37], [0.514, 7.81, 10.792], [8.772, 2.543, 12.061], [10.174, 3.996, 5.38], [5.425, 10.188, 11.181], [6.128, 1.006, 5.857], [5.739, 1.061, 10.397], [4.032, 7.667, 8.481], [0.287, 7.834, 7.695], [8.171, 8.088, 8.045], [3.721, 9.183, 17.174], [9.475, 1.37, 5.771], [5.433, 10.312, 6.752], [3.407, 3.872, 9.664], [9.958, 8.745, 10.002], [7.682, 1.696, 14.397], [9.619, 8.668, 8.445], [2.504, 10.096, 7.013], [2.319, 4.42, 5.758], [2.261, 8.677, 6.211], [0.765, 8.012, 6.151], [6.944, 6.967, 10.108], [1.303, 0.606, 6.64], [10.314, 9.224, 5.54], [8.29, 7.36, 12.383], [5.412, 8.695, 6.434], [7.575, 3.194, 5.681], [2.728, 5.67, 16.616], [4.252, 9.998, 13.834], [0.137, 1.434, 10.527], [6.892, 7.562, 11.605], [8.44, 2.913, 13.616], [9.86, 3.789, 9.982], [4.936, 7.294, 7.177], [1.576, 1.918, 11.11], [9.265, 2.312, 10.52], [6.409, 2.52, 7.984], [6.594, 1.3, 9.045], [6.242, 6.45, 7.624], [2.608, 5.016, 10.502], [8.523, 5.543, 8.603], [9.653, 7.422, 13.206], [10.264, 0.127, 6.424], [8.108, 1.568, 9.656], [2.538, 6.105, 12.807], [10.52, 6.3, 10.614], [4.724, 4.667, 13.769], [6.665, 9.18, 11.468], [9.132, 2.937, 6.088], [0.816, 5.0, 6.012], [6.099, 10.469, 8.235], [2.06, 7.997, 10.364], [6.217, 2.586, 6.359], [9.75, 4.507, 8.477], [4.002, 8.424, 13.686], [9.269, 3.171, 7.692], [0.504, 5.069, 7.61], [4.152, 6.164, 6.3], [0.719, 6.55, 5.447], [4.279, 9.297, 10.504], [3.755, 4.588, 6.531], [3.313, 4.247, 17.116], [2.544, 9.824, 8.605], [3.454, 4.271, 8.094], [5.788, 6.719, 12.404], [7.463, 6.754, 8.617], [2.155, 0.839, 12.15], [7.573, 4.288, 13.656], [3.888, 0.28, 6.611], [4.923, 3.544, 6.032], [3.225, 8.662, 9.485], [9.679, 10.195, 7.887], [1.478, 8.203, 14.856], [2.946, 1.596, 21.417], [0.22, 1.587, 21.611], [4.35, 6.837, 21.907], [2.978, -0.161, 23.368], [8.23, -0.161, 23.368], [3.428, 0.565, 16.36], [10.174, 5.928, 13.636], [0.214, 5.084, 21.616], [8.224, 3.338, 23.382], [8.177, 7.504, 18.312], [2.045, 6.453, 17.849], [2.128, 2.188, 15.604], [5.129, 6.283, 17.758], [9.597, 3.334, 21.907], [2.974, 3.336, 23.377], [0.54, -0.168, 23.426], [1.699, 3.906, 19.27], [2.938, 5.082, 21.42], [8.132, 1.698, 17.282], [8.188, 5.082, 21.421], [9.192, 5.104, 18.428], [8.197, 1.598, 21.421], [0.221, 8.582, 21.608], [5.296, 1.52, 17.08], [4.16, -0.195, 19.892], [1.688, 1.587, 22.999], [8.227, 6.835, 23.372], [0.208, 1.434, 18.372], [5.786, 6.842, 23.437], [5.32, 7.936, 16.756], [8.374, 7.787, 16.298], [1.635, 5.427, 15.399], [6.106, 4.122, 15.994], [4.35, 3.338, 21.906], [6.939, 1.59, 23.004], [5.467, 8.586, 21.615], [4.892, 3.306, 19.562], [6.834, 0.506, 19.293], [7.335, 4.609, 18.441], [3.604, 6.784, 19.893], [9.389, 3.427, 19.701], [9.861, 3.315, 14.405], [0.536, 6.835, 23.432], [5.48, 4.419, 17.844], [5.79, -0.162, 23.429], [9.602, 6.833, 21.904], [5.783, 3.338, 23.435], [6.916, 0.858, 16.025], [4.356, -0.16, 21.903], [2.975, 6.835, 23.374], [6.934, 5.087, 23.007], [5.471, 1.591, 21.614], [4.966, 1.413, 19.102], [5.464, 5.09, 21.62], [7.399, 8.981, 19.388], [2.945, 8.585, 21.418], [1.611, 2.819, 17.654], [1.758, 5.734, 19.735], [3.054, 1.466, 18.141], [1.687, 8.582, 22.999], [5.606, 8.493, 18.76], [8.197, 8.585, 21.419], [8.718, 1.634, 19.137], [0.533, 3.334, 23.433], [9.607, -0.166, 21.901], [6.937, 8.587, 23.001], [1.433, -0.158, 16.625], [9.797, 9.241, 16.838], [1.683, 5.082, 23.003], [7.058, 9.378, 16.675], [3.418, 8.612, 19.188], [4.396, 5.305, 11.824], [2.876, 0.2, 14.367], [0.322, 8.192, 12.374], [4.916, 0.238, 12.608], [6.662, 6.992, 15.458], [0.19, 0.537, 14.215], [0.398, 9.548, 15.282], [0.963, 5.025, 11.842], [10.498, 4.019, 17.082], [1.573, 1.593, 13.837], [1.287, 3.038, 12.359], [9.199, 5.932, 16.348], [3.75, 6.682, 15.77], [10.341, 4.845, 15.34], [6.212, 5.149, 14.538], [5.139, -0.172, 15.172], [9.366, 8.334, 14.548], [10.28, 6.339, 19.612], [2.539, 2.478, 9.935], [2.777, 7.157, 14.197], [0.341, -0.43, 18.193], [1.491, 9.11, 19.085], [9.303, -0.346, 19.56]]}, "run_times": ["melt and quench of 2 cells with the learned potential PET-MAD, 64 runs (167 atoms): 2,274 to 6,223 s each on 4 vCPUs (AMD EPYC, Intel Xeon).", "r²SCAN relaxation, 128 runs (167 atoms): 106 to 886 s each on 16 vCPUs (AMD EPYC, Intel Xeon).", "HSE06 single point, 4 runs (167 atoms): 436 to 831 s each on 16 vCPUs (AMD EPYC, Intel Xeon)."]}